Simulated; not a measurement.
{"formula": "CrRuAs", "space_group": "P-62m", "property": "magnetic moments under pressure", "method": {"name": "r²SCAN, from cells of slightly less and more volume with the shape and atoms relaxed, at 0 K", "program": "dft", "known_error": "In our tests of r²SCAN on three strongly magnetic metals, the net moment's fall with pressure was within 12% of the measured one in two of them, but three times too small in YFe₂, and in 29 crystals whose d ln m/d ln V was 1 or more, another meta-GGA found no magnetic order in half, and typically differed by a factor of two in the rest."}, "notes": ["r²SCAN can give V, Cr or Mn moments that are too large, or that the real metal lacks, and may then make it far too soft. In one test, on ten metals in which a third or more of the atoms were of those elements and had at least 1 μB, three bulk moduli were 24 to 43% below the measured ones, and the rest within 18%.", "The remaining notes are on the crystal's structure and ground state.", "r²SCAN puts the magnetic metals Cr, Fe and Co too low in energy beside many of their compounds, so one that has been made can seem unstable, most of all where that element is among its competing phases.", "r²SCAN can give a metal moments that are too large, or that the real one lacks, and can choose the wrong order.", "r²SCAN's large moments on Cr made several metals' volumes over 5% too large in our tests."], "caution": "The crystal's structure or ground state is in some doubt; see the notes after the results.", "values": {"log_moment_slope_with_log_volume": 0.73, "hydrostatic_bulk_modulus_GPa": 174}, "structure": {"cell": {"a": 6.412, "c": 3.721}, "sites": [["Cr", "3f", 0.4062, 0, 0], ["Ru", "3g", 0.7449, 0, 0.5], ["As", "1a", 0, 0, 0], ["As", "2d", "1/3", "2/3", 0.5]], "relaxed_in": "r²SCAN", "starting_structure": "a calculated one from the Open Quantum Materials Database"}, "ground_state": {"method": "r²SCAN", "program": "dft", "energy_above_hull_meV_per_atom": 30, "magnetic_order": "antiferromagnetic"}, "notes_on_the_results": {"notes": ["With 2% less and more volume (steps of 0.02 in ln V), and the shape and atoms relaxed, in the same magnetic order, the pressure changes by +3.66 and −3.32 GPa, which is a bulk modulus of 174 GPa. Each 1% of volume changes a by 0.30% and c by 0.41%.", "The integral of the spin density's size, which is 1.31 μB per atom, changes by −1.46% when squeezed and by +1.44% when stretched, so d ln m/d ln V is 0.73.", "The remaining notes are on the crystal's structure and ground state.", "The crystal lies 30 meV per atom above another structure of this formula, one from the Materials Project in space group Pnma.", "A non-collinear magnetic order, of which none was calculated, is likely to be lower.", "In its magnetic order, a distortion shifts atoms by up to 0.04 Å, which is averaged out in the structure that is given."]}, "run_times": {"this_property": ["r²SCAN relaxation in a fixed cell, 6 runs (18 atoms, 360 k-points, spin-polarised): from 75 s (1 step) to 8.5 min (5 steps) on 16 vCPUs (AMD EPYC), summing to 16 min."]}}